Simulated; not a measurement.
{"formula": "La2Cu2In", "space_group": "Cmmm", "property": "relaxed structure and formation energy", "method": {"name": "r²SCAN", "program": "dft", "known_error": "On alloys and other crystals with few anions or none in our tests, it missed measured formation enthalpies by 0.05 eV per atom and volumes by 1.5% on average. Its competing phases and elements may have used any of our builds. Put on one zero, their energies agreed within 0.13 meV per atom in nine of ten, but about one magnetic run in fifty ended in another state."}, "notes": ["A learned potential took the relaxation's first steps, and DFT finished it. No distortion of lower symmetry was looked for, except any that an order of spins or orbitals brings, so the crystal may be unstable against one.", "The hull is built from a list of measured and predicted phases of these elements, in the same method. Most of those were relaxed by a learned potential and then loosely by DFT, which in a few left the potential's cell as it was.", "In our tests the cohesive energies of 22 transition metals missed by 0.4 eV per atom on average, and a compound carries its elements' errors in proportion.", "The states at the Fermi level are averaged over about 0.1 eV.", "The formation energy is relative to double hcp La, fcc Cu and tetragonal In."], "values": {"formation_energy_eV_per_atom": -0.375, "energy_above_hull_meV_per_atom": 6, "cohesive_energy_eV_per_atom": 3.98, "band_gap_eV": 0.0, "states_at_fermi_level_per_eV_per_atom": 0.77, "unenhanced_sommerfeld_coefficient_mJ_per_K2_per_mol_of_atoms": 1.82, "density_g_per_cm3": 7.07, "volume_Å3_per_atom": 24.42, "magnetic_order": "none", "dimensions_of_bonding": 3, "is_polar": false, "nearest_neighbours_Å": {"Cu–Cu": 2.59, "Cu–In": 2.95, "La–Cu": 3.05}, "neighbours": {"La": "6 Cu (2 at 3.05 and 4 at 3.10 Å), 4 In at 3.49 Å and 3 La (1 at 3.80 and 2 at 3.81 Å)", "Cu": "2 Cu at 2.59 Å (118° apart), 1 In at 2.95 Å and 6 La (2 at 3.05 and 4 at 3.10 Å)", "In": "2 Cu at 2.95 Å (180° apart) and 8 La at 3.49 Å"}, "shortest_distances_of_other_pairs_Å": {"In–In": 3.81}, "lowest_mixture_of_other_formulas": [{"formula": "LaCu2", "space_group": "P6/mmm", "share_of_atoms": 0.6, "formation_energy_eV_per_atom": -0.195, "structure_is_from": "the Materials Project"}, {"formula": "LaIn", "space_group": "I4/mmm", "share_of_atoms": 0.4, "formation_energy_eV_per_atom": -0.66, "structure_is_from": "our own calculations"}], "energy_above_that_mixture_meV_per_atom": 6}, "measured": ["Measured on La2InCu2 (P4/mbm): volume 24.39 Å³/atom (diffraction)."], "structure": {"cell": {"a": 4.429, "b": 14.462, "c": 3.813}, "sites": [["La", "4i", 0, 0.1315, 0], ["Cu", "4j", 0, 0.2963, 0.5], ["In", "2c", 0.5, 0, 0.5]], "relaxed_in": "r²SCAN", "before_relaxation": {"source": "a calculated one from the Alexandria database", "space_group": "Cmmm", "cell": {"a": 4.445, "b": 14.562, "c": 3.81}, "sites": [["La", "4i", 0, 0.1313, 0], ["Cu", "4j", 0, 0.2967, 0.5], ["In", "2c", 0.5, 0, 0.5]]}}, "notes_on_the_results": {"notes": ["Another structure of this formula, a measured one (COD 7222588) in space group P4/mbm, lies 2 meV per atom above the crystal, which counts as a tie, and has nearly the same volume.", "No lower state came from starting with parallel or opposed spins."]}, "run_times": {"relaxation_and_ground_state": ["The learned potential PET-MAD, first guess at the structure, which DFT may not use (5 atoms): 14 s on 4 vCPUs (Intel Xeon).", "r²SCAN single point, 10 runs: from 5 s (5 atoms, 80 k-points, spin-polarised) to 38 s (10 atoms, 144 k-points, spin-polarised, light settings) on 4 vCPUs, summing to 2.8 min.", "r²SCAN single point, 2 runs (10 atoms, 144 k-points, spin-polarised, light settings): 12 to 14 s each on 16 vCPUs (AMD EPYC).", "r²SCAN relaxation (5 atoms, 320 k-points, 7 steps): 13 s on 4 vCPUs (AMD EPYC).", "r²SCAN relaxation (5 atoms, 756 k-points, 5 steps): 11 s on 16 vCPUs (AMD EPYC).", "r²SCAN single point with band energies (5 atoms, 384 k-points, bands at 310 k-points): 22 s on 4 vCPUs (AMD EPYC).", "Together these used 24 vCPU-minutes."]}}